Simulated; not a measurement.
{"formula": "Sc3Mg2Hf2", "space_group": "Cmmm", "property": "electric field gradients and quadrupole couplings", "method": {"name": "r²SCAN", "program": "dft", "known_error": "In our tests on 74 crystals, 83 quadrupole couplings of various elements lay typically 10% from the measured ones, and within 25% four times in five, though small ones can be far off."}, "notes": ["The gradients are for atoms at rest. Vzz is the tensor's principal value of largest size. A coupling is the size of eQVzz/h, for the isotope's tabulated quadrupole moment Q (Stone, IAEA, INDC(NDS)-0833, 2021). A site's number counts its element's sites in the structure's order.", "Spin–orbit coupling is left out, which can move the gradients at and beside Hf. In our tests it moved some heavy elements' by next to nothing, and Bi's in Bi₂Se₃ by over half."], "caution": "Some of these results are doubtful; see the notes after them.", "structure": {"cell": {"a": 4.951, "b": 21.218, "c": 3.129}, "sites": [["Sc", "2a", 0, 0, 0], ["Sc", "4i", 0, 0.1523, 0], ["Mg", "4j", 0, 0.4268, 0.5], ["Hf", "4j", 0, 0.2794, 0.5]], "relaxed_in": "r²SCAN", "starting_structure": "a calculated one from the Alexandria database"}, "values": {"sites": {"Sc1": {"Vzz_1e21_V_per_m2": 0.22, "asymmetry": 0.75, "Vzz_axis": "along c (towards a neighbouring Sc)", "isotope": "45Sc", "quadrupole_coupling_size_MHz": 1.19, "highest_NQR_line_MHz": 0.239}, "Sc2": {"Vzz_1e21_V_per_m2": -1.21, "asymmetry": 0.11, "Vzz_axis": "along c (towards a neighbouring Sc)", "isotope": "45Sc", "quadrupole_coupling_size_MHz": 6.44, "highest_NQR_line_MHz": 1.38}, "Mg": {"Vzz_1e21_V_per_m2": -1.12, "asymmetry": 0.65, "isotope": "25Mg", "quadrupole_coupling_size_MHz": 5.39, "highest_NQR_line_MHz": 1.51}, "Hf": {"Vzz_1e21_V_per_m2": 9.06, "asymmetry": 0.79, "isotope": "177Hf", "quadrupole_coupling_size_MHz": 738, "highest_NQR_line_MHz": 148}}}, "ground_state": {"method": "r²SCAN", "program": "dft", "energy_above_hull_meV_per_atom": 68, "magnetic_order": "none"}, "notes_on_the_results": {"notes": ["At Mg and Hf, a coarser mesh of k-points may change the gradient by up to a quarter, or by 0.04 × 10²¹ V/m² where it is small."]}, "run_times": {"this_property": ["r²SCAN single point with electric field gradients, 2 runs (7 atoms): 10 s (1,200 k-points) and 23 s (2,400 k-points) on 16 vCPUs (AMD EPYC)."]}}